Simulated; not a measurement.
{"formula": "BaCu8P4", "space_group": "I4/m", "property": "orbital make-up of the electronic states", "method": {"name": "r²SCAN, with Löwdin's projections of the states", "program": "our DFT code", "known_error": "In our tests on 61 crystals, our DFT code and VASP agreed within 0.05 eV on a centre and 1 point on a share nine times in ten, but another choice of orbitals often changes a share by 10 to 60% of itself, and typically moves a centre by 0.1 eV, or by 0.3 for an early metal's d and 0.7 for a metal's p."}, "notes": ["Our DFT code projects the states on free atoms' orbitals, made orthogonal by Löwdin's method, and our own script averages over energy, so counts and shares are approximate.", "A shell's centre is the mean energy of the middle 80% of its filled states, over all its element's atoms, and its marks are the means around their 10% and 90% points. Its count includes its share of the bonds, so a formally empty shell has one too.", "Energies are from the Fermi level, and states are counted down to −12 eV, or −17 for Ba 5p and P 3p. A shell may have gaps between its marks, so its centre is a mean and needn't be a level. Weight in a distant band can pull a mark far out, and the centre too.", "Densities of states are of both spins, and are converged to about 5%, except beside narrow peaks and in dips. Those at the Fermi level are averaged over about 0.1 eV, so beside a steep edge they take in its tail.", "The rest of the states lies in shells that aren't named, such as most elements' outer s, or in no orbital, as between the atoms. Most metals' empty p shells aren't projected on, so their neighbours' counts and shares take in part of that weight.", "The empty d shell of Ba is projected on for the shares, and not for the counts.", "The d shell of Ba is wide enough to take in part of the neighbours' states, so its weight at the Fermi level can be too high.", "These states are calculated without spin–orbit coupling, which would split Ba 5p."], "values": {"filled_shells": {"Ba 5p": {"electrons_per_atom": 6.0, "centre_eV": -13.94, "lower_mark_eV": -14.4, "upper_mark_eV": -12.9}, "Cu 3d": {"electrons_per_atom": 9.7, "centre_eV": -3.34, "lower_mark_eV": -4.9, "upper_mark_eV": -2.0}, "P 3p": {"electrons_per_atom": 4.4, "centre_eV": -4.05, "lower_mark_eV": -6.8, "upper_mark_eV": -0.7}}, "states_at_the_fermi_level_per_eV_per_atom": 0.29, "mean_states_per_eV_per_atom_in_ranges_from_the_fermi_level": {"−1.5 to 0 eV": 0.49, "−0.3 to 0 eV": 0.34, "0 to 0.3 eV": 0.26, "0 to 1.5 eV": 0.16}, "shares_at_the_fermi_level_percent": {"P 3p": 49, "Cu 3d": 34, "Ba 5d": 5, "the rest": 12}, "states_at_the_fermi_level_per_eV_per_atom_of_its_element": {"Ba 5d": 0.2, "Cu 3d": 0.16, "P 3p": 0.46}}, "structure": {"cell": {"a": 10.145, "c": 3.835}, "sites": [["Ba", "2a", 0, 0, 0], ["Cu", "8h", 0.0128, 0.3664, 0], ["Cu", "8h", 0.2286, 0.6604, 0], ["P", "8h", 0.233, 0.4235, 0]], "relaxed_in": "r²SCAN", "starting_structure": "a measured one from the Crystallography Open Database"}, "ground_state": {"method": "r²SCAN", "program": "our DFT code", "energy_above_hull_meV_per_atom": 0, "magnetic_order": "none"}, "notes_on_the_results": {"notes": ["Within 1.5 eV of the Fermi level the density of states, per eV and atom and averaged over about 0.1 eV, is highest (0.63) at −1.05 eV. Within 1.5 eV of the Fermi level it is lowest (0.066) at +0.95 eV."]}, "run_times": {"this_property": ["Our DFT code, r²SCAN single point with density of states, 2 runs (13 atoms, 10×10×10 k-mesh, 18×18×18 k-mesh for the density of states): 75 to 79 s each on 16 vCPUs (AMD EPYC).", "Of these, the runs added for the analysis of the shells (methods run: r²SCAN) used 20 vCPU-minutes.", "Of these, the runs added for the analysis of the Fermi level (methods run: r²SCAN) used 21 vCPU-minutes.", "A calculation may also rest on runs that weren't added for it."]}}